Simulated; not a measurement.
{"material": "Pm-3m Ni₃Ge(111) on P6₃/mmc WB₂(0001)", "family": "joints between two conductors", "design": {"substrate": "WB2", "film": "Ni3Ge", "fit": 1}, "method": "One abrupt interface between two stoichiometric slabs in vacuum, at 0 K, with the film strained to the substrate. Indices are on the axes of each space group's standard setting. Each crystal was relaxed beforehand in r²SCAN+rVV10 in VASP. The learned potential PET-MAD ranked its faces and endings, and with D3 chose the arrangement, and but for magnetic metals and some other magnets set the film's thinning and inner displacements and each slab's far face, which DFT holds as they are. r²SCAN+rVV10 in our DFT code (PAW, 480 eV, dipole correction) relaxed up to 6 Å on each side of the interface, and the same atoms of each slab alone, for up to three pairs of endings. The values are those of the pair with the highest work of separation less the cost of its two cuts, which is the potential's less what the bare slabs gain in DFT.", "check_against_measurements": {"summary": "The works were compared with published values for 30 pairs. The 6 pairs of solid elements, whose values rest on estimated surface energies, were 0.27 J/m² off (root mean square), but the 24 of a metal on a carbide, nitride or boride, mostly measured as liquid drops and then raised by 28% (the median by which the solid metals' calculated surface energies exceed their liquids' measured surface tensions), were 1.3 J/m² too high on average, and their differences hardly beat predicting none (1.15 against 1.26 J/m²). The work functions of 41 faces, nearly all of elements, were 0.31 eV off, and 0.11 eV too low on average. Works between other compounds, and the distance, are unchecked. About a fifth of the library was added after this comparison: most of its magnets, ordered alloys and semimetals, every crystal of over 24 atoms, and those with Pr, Nd or a noble gas.", "properties": {"work of separation": {"bar": "missed, with an error in a change of 1.18 J/m², against a bar of 0.45 and 1.44 for predicting no change", "least_change_taken_as_resolved": "1.45 J/m²"}, "contact potential": {"bar": "missed, with an error in a change of 0.41 eV, against a bar of 0.30 and 0.82 for predicting no change", "least_change_taken_as_resolved": "0.45 eV"}}}, "warnings": ["Nothing tests how far the two crystals would react in time, or whether this interface could be grown. Other faces, endings or oxygen contents can give very different values."], "substrate": {"formula": "WB2", "space_group": "P6_3/mmc", "lattice_lengths_A": [3.006, 3.006, 13.93], "face": "(0001)", "cells_in_the_ending": 1, "outer_planes_before_relaxing": "W, B at 1.6 Å, B at 2.2 Å", "on_the_relaxed_bare_face": "each element's outermost atom lies at a depth of 0.0 Å for W and 1.5 Å for B", "bare_work_function_eV": 4.9}, "film": {"formula": "Ni3Ge", "space_group": "Pm-3m", "lattice_lengths_A": [3.523, 3.523, 3.523], "face": "(111)", "cells_in_the_ending": 1, "outer_planes_before_relaxing": "Ni₃Ge, Ni₃Ge at 2.0 Å", "on_the_relaxed_bare_face": "each element's outermost atom lies at a depth of 0.0 Å for Ge and 0.1 Å for Ni", "note": "The lattice lengths are the unstrained crystal's, and the bare levels the strained film's.", "bare_work_function_eV": 4.85}, "fit": "1 cell of Ni₃Ge(111) on 3 of WB₂(0001), with [1-10] along [1-100], in 23.5 Å² and 60 atoms; the film is strained by +4.5% and +4.5% in the plane and −3.1% along its normal", "values": {"work_of_separation_J_per_m2": 5.07, "shortest_distance_across_A": 2.43, "contact_potential_eV": -0.05}, "standard_errors": {}, "definitions": {"work_of_separation_J_per_m2": "The energy to part the interface into two relaxed slabs, with the film still strained.", "shortest_distance_across_A": "The shortest distance between an atom of the substrate and one of the film.", "contact_potential_eV": "The film's work function less the substrate's, on the bare faces that join."}, "search": ["the learned potential PET-MAD, with D3's dispersion, relaxed 32 placings of 2 pairs of endings, and has a work of separation of 5.63 J/m² for this one", "WB₂ ends, before relaxing and in one cell of its face, in W, B at 1.6 Å, B at 2.2 Å", "Ni₃Ge ends, before relaxing and in one cell of its face, in Ni₃Ge, Ni₃Ge at 2.0 Å"], "other_endings": [], "bonding": "shortest distance across 2.43 Å (Ni–W, the film's atom first); contacts within 1.17 times their covalent radii and 0.7 Å of both atoms' shortest: Ni–W 38.3 per nm² at 2.43–2.95 Å, Ge–W 12.8 per nm² at 2.77 Å", "structure": {"cell_A": [[0.0, 5.206, 0.0], [-4.509, -2.603, 0.0], [0.0, 0.0, 38.4]], "symbols": "B B W B B W B B W B B W B B W B B W B B W B B W B B W B B W B B W B B W Ni Ni Ni Ge Ni Ni Ni Ge Ni Ni Ni Ge Ni Ni Ni Ge Ni Ni Ni Ge Ni Ni Ni Ge", "substrate_atoms": 36, "positions_from_the_learned_potential_A": [[-3.0, -0.0, 7.07], [-3.0, 1.73, 7.05], [-1.5, 0.87, 8.63], [-3.01, 1.73, 10.22], [-1.5, 0.86, 10.87], [-3.01, 1.74, 12.43], [-3.01, 0.0, 14.02], [-1.5, 0.87, 14.02], [-3.01, 1.74, 15.6], [-1.51, 0.87, 17.18], [-2.99, 1.72, 17.84], [-1.47, 0.84, 19.37], [-4.51, 2.6, 7.07], [-4.51, -0.87, 7.05], [-3.0, 3.47, 8.63], [-4.51, -0.87, 10.22], [-3.01, 3.47, 10.87], [-4.51, -0.87, 12.43], [0.0, 0.0, 14.02], [-3.01, -1.74, 14.02], [-0.0, 1.74, 15.6], [-3.01, -1.74, 17.18], [-0.0, 1.75, 17.84], [-3.05, -1.75, 19.37], [-1.5, 2.6, 7.07], [-1.5, 4.34, 7.05], [-4.51, 0.87, 8.63], [-1.5, 4.34, 10.22], [-4.51, 0.86, 10.87], [-1.5, 4.34, 12.43], [-1.5, 2.6, 14.02], [-4.51, 0.87, 14.02], [-1.51, -0.87, 15.6], [-0.0, 3.47, 17.18], [-1.52, 4.33, 17.84], [-0.0, 3.51, 19.37], [-3.75, 1.28, 31.26], [-3.76, -1.29, 31.27], [-1.52, -0.01, 31.27], [-1.51, 2.6, 31.35], [-0.76, 1.3, 29.35], [-0.76, 3.89, 29.35], [-3.01, 2.6, 29.35], [-3.01, -0.01, 29.35], [-2.26, 3.9, 27.39], [-2.26, 1.3, 27.4], [-0.01, 2.59, 27.4], [-0.0, 5.2, 27.39], [-3.7, 1.33, 25.43], [-3.83, -1.27, 25.43], [-1.51, -0.08, 25.43], [-1.51, 2.59, 25.44], [-0.91, 1.22, 23.47], [-0.62, 3.79, 23.47], [-2.99, 2.77, 23.47], [-3.01, -0.0, 23.45], [-1.99, -1.14, 21.46], [-2.52, 1.45, 21.46], [-4.5, -0.31, 21.46], [-0.0, 5.2, 21.56]], "relaxed_positions_A": [[-3.0, -0.0, 7.07], [-3.0, 1.73, 7.05], [-1.5, 0.87, 8.63], [-3.01, 1.73, 10.22], [-1.5, 0.86, 10.87], [-3.01, 1.74, 12.43], [-3.01, 0.0, 14.02], [-1.5, 0.87, 14.02], [-3.0, 1.73, 15.62], [-1.5, 0.87, 17.22], [-2.99, 1.73, 17.86], [-1.46, 0.84, 19.39], [-4.51, 2.6, 7.07], [-4.51, -0.87, 7.05], [-3.0, 3.47, 8.63], [-4.51, -0.87, 10.22], [-3.01, 3.47, 10.87], [-4.51, -0.87, 12.43], [0.0, 0.0, 14.02], [-3.01, -1.74, 14.02], [0.0, 1.73, 15.62], [-3.01, -1.74, 17.23], [-0.0, 1.75, 17.86], [-3.06, -1.77, 19.39], [-1.5, 2.6, 7.07], [-1.5, 4.34, 7.05], [-4.51, 0.87, 8.63], [-1.5, 4.34, 10.22], [-4.51, 0.86, 10.87], [-1.5, 4.34, 12.43], [-1.5, 2.6, 14.02], [-4.51, 0.87, 14.02], [-1.5, -0.87, 15.62], [-0.0, 3.47, 17.23], [-1.52, 4.33, 17.86], [0.01, 3.53, 19.39], [-3.75, 1.29, 31.31], [-3.75, -1.29, 31.31], [-1.51, -0.0, 31.31], [-1.51, 2.6, 31.39], [-0.76, 1.31, 29.39], [-0.76, 3.9, 29.39], [-3.0, 2.6, 29.39], [-3.0, -0.0, 29.39], [-2.25, 3.9, 27.44], [-2.26, 1.3, 27.44], [-0.0, 2.6, 27.44], [-0.0, 5.2, 27.43], [-3.69, 1.33, 25.46], [-3.83, -1.26, 25.47], [-1.51, -0.08, 25.47], [-1.51, 2.6, 25.47], [-0.91, 1.23, 23.5], [-0.61, 3.81, 23.5], [-3.0, 2.77, 23.5], [-3.01, -0.0, 23.48], [-2.0, -1.15, 21.49], [-2.52, 1.44, 21.49], [-4.52, -0.3, 21.49], [-0.01, 5.21, 21.59]], "largest_force_eV_per_A": 0.013}, "run_times": ["structure search with the learned potential PET-MAD and D3 (60 atoms): 87 s on 16 vCPUs (AMD EPYC).", "r²SCAN+rVV10 relaxation of a slab in our DFT code, 3 runs (24 to 60 atoms): 53 to 219 s each on 16 vCPUs (Intel Xeon).", "r²SCAN+rVV10 single point of a slab in our DFT code, 3 runs (24 to 60 atoms): 33 to 272 s each on 16 vCPUs (Intel Xeon)."]}